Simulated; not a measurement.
{"formula": "Cs3AcV2O8", "space_group": "P-3m1", "property": "spin–orbit splittings at the band edges", "method": {"name": "r²SCAN with spin–orbit coupling", "program": "dft", "known_error": "In our tests on 11 semiconductors with no atom heavier than tellurium, r²SCAN's split-off energies were typically 5% under the measured ones (in Carrier and Wei, arXiv:cond-mat/0403409), while its gaps are usually too narrow, and its spin splittings have had only one test against measurement (Sakano et al., arXiv:1205.3005)."}, "notes": ["The bands, and so the gap, were made self-consistent with spin–orbit coupling, with no atom moved.", "The crystal has an inversion, which with time reversal keeps every level twofold, so no band's spins are split.", "The remaining notes are on the crystal's structure and ground state.", "In a chromate or an alkali metal's vanadate, the gap in r²SCAN can be too wide, as four were by 15 to 23% in our tests."], "values": {"r²SCAN_gap_without_the_coupling_eV": 3.99, "r²SCAN_gap_with_the_coupling_eV": 3.91, "valence_top_at": "Γ", "conduction_bottom_at": "Γ", "valence_spin_splitting_meV": 0, "valence_spin_splitting_coefficient_α_eV_Å": 0, "conduction_spin_splitting_meV": 0, "conduction_spin_splitting_coefficient_α_eV_Å": 0}, "structure": {"cell": {"a": 6.329, "c": 8.412}, "sites": [["Cs", "1a", 0, 0, 0], ["Cs", "2d", "1/3", "2/3", 0.2826], ["Ac", "1b", 0, 0, 0.5], ["V", "2d", "1/3", "2/3", 0.7427], ["O", "2d", "1/3", "2/3", 0.9394], ["O", "6i", 0.1836, 0.8164, 0.6746]], "relaxed_in": "r²SCAN", "starting_structure": "a calculated one from the Alexandria database"}, "ground_state": {"method": "r²SCAN", "program": "dft", "energy_above_hull_meV_per_atom": 0, "magnetic_order": "none"}, "notes_on_the_results": {"notes": ["Without the coupling, neither edge is a threefold level that lies clear of the other bands, so no split-off energy is given."]}, "run_times": {"this_property": ["r²SCAN+SOC single point with band energies (14 atoms, 36 k-points, with a search for the band edges over many further k-points): 2.2 min on 16 vCPUs (Intel Xeon)."]}}